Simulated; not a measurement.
{"formula": "Ge4TeSe3", "space_group": "R3m", "property": "self-trapping of a carrier as a small polaron", "of": {"carrier": "hole"}, "method": {"name": "r²SCAN+rVV10 supercell at one k-point, searched from several distortions in PBEsol, with the carrier's self-interaction avoided by taking its energy from an orbital of the distorted, neutral cell and its forces from a run with a twentieth of it", "program": "VASP 6.6.1, with our DFT code for the permittivities", "known_error": "In 34 cases in oxides and halides, of which only three were free holes, it agreed with measurement on whether a carrier traps itself."}, "notes": ["A starting distortion around a single atom was calculated for Ge, Se and Te.", "The values leave out spin–orbit coupling.", "The remaining notes are on the crystal's structure and ground state.", "The ground state's two gaps alone don't show whether spin–orbit coupling has inverted the bands.", "With spin–orbit coupling a gap in r²SCAN+rVV10 is usually too narrow, unless the bands are inverted, so it needn't be nearer the real one than the gap without."], "caution": "The crystal's structure or ground state is in some doubt; see the notes after the results.", "values": {"trapping_energy_eV": 0.0}, "structure": {"cell": {"a": 7.955, "c": 10.702}, "sites": [["Ge", "3a", 0, 0, 0], ["Ge", "9b", 0.1599, 0.8401, 0.3338], ["Te", "3a", 0, 0, 0.5296], ["Se", "9b", 0.1672, 0.8328, 0.8763]], "relaxed_in": "r²SCAN+rVV10", "starting_structure": "an ordered model of a disordered alloy, made by putting other elements into a structure from the Materials Project or the Crystallography Open Database and relaxing it with the learned potential PET-OMat"}, "ground_state": {"method": "r²SCAN+rVV10", "program": "our DFT code", "energy_above_hull_meV_per_atom": 65, "magnetic_order": "none"}, "notes_on_the_results": {"notes": ["The supercell has 48 atoms, and its images lie 9.9 Å apart. In that cell, at one mean-value k-point, away from Γ, VASP relaxed seven starting distortions with PBEsol, in which none bound the hole, and then the likeliest of them with r²SCAN+rVV10. In r²SCAN+rVV10, at that k-point, the undistorted cell's highest filled orbital is 42% on Ge, 31% on Te and 27% on Se, counting only what lies within spheres about the atoms.", "No self-trapped hole was found. From the likeliest starting structure it spread too far to count as localised in both functionals, even when the forces that it exerts on the atoms were artificially increased. So the trapping energy is given as 0. A large polaron, wider than the cell, isn't ruled out.", "The remaining notes are on the crystal's structure and ground state.", "In r²SCAN+rVV10, a gap as narrow as this crystal's is often half the real one, or less."]}, "run_times": {"this_property": ["Our DFT code, r²SCAN single point, 2 runs (8 atoms): 5 s (54 k-points) and 8 s (200 k-points) on 4 vCPUs (AMD EPYC).", "Our DFT code, r²SCAN single point with band energies, 4 runs (8 atoms, 112 k-points): from 7 s (bands at 27 k-points) to 14 s (bands at 101 k-points) on 4 vCPUs (AMD EPYC), summing to 36 s.", "Our DFT code, r²SCAN DFPT permittivity and Born charges with their ground state (8 atoms, 50 k-points): 2.8 min on 4 vCPUs (AMD EPYC).", "Our DFT code, r²SCAN DFPT Γ-point phonons with their ground state (8 atoms, 50 k-points): 23 s on 16 vCPUs (AMD EPYC)."]}}